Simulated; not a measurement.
{"formula": "Ba2Pt2Al", "space_group": "R-3m", "property": "electric field gradients and quadrupole couplings", "method": {"name": "r²SCAN+rVV10", "program": "dft", "known_error": "These runs use the DFT code's usual PAW data, as the ground state did."}, "notes": ["The gradients are for atoms at rest. Vzz is the tensor's principal value of largest size. A coupling is the size of eQVzz/h, for the isotope's tabulated quadrupole moment Q (Stone, IAEA, INDC(NDS)-0833, 2021).", "Spin–orbit coupling is left out, which can move the gradients at and beside Pt. In our tests it moved some heavy elements' by next to nothing, and Bi's in Bi₂Se₃ by over half.", "We haven't compared a gradient at Pt with measurement, so the known error doesn't cover it.", "The gradients are those of the magnetic state, whose order, uneven filling of the orbitals or slight distortion can give a site a gradient or an asymmetry that the structure's symmetry forbids. Where it makes a site's atoms differ, the largest is given. An NQR line leaves out the hyperfine field of that order, which would split it."], "caution": "Some of these results are doubtful; see the notes after them.", "values": {"sites": {"Ba": {"Vzz_1e21_V_per_m2": -4.62, "asymmetry": 0.0, "isotope": "137Ba", "quadrupole_coupling_size_MHz": 26.3, "highest_NQR_line_MHz": 13.2}, "Pt": {"Vzz_1e21_V_per_m2": 14.6, "asymmetry": 0.0, "Vzz_axis": "along c"}, "Al": {"Vzz_1e21_V_per_m2": 2.81, "asymmetry": 0.0, "isotope": "27Al", "quadrupole_coupling_size_MHz": 9.95, "highest_NQR_line_MHz": 2.99}}}, "structure": {"cell": {"a": 4.348, "c": 29.051}, "sites": [["Ba", "6c", 0, 0, 0.4258], ["Pt", "6c", 0, 0, 0.311], ["Al", "3a", 0, 0, 0]], "relaxed_in": "r²SCAN+rVV10", "starting_structure": "a calculated one from the Alexandria database"}, "ground_state": {"method": "r²SCAN+rVV10", "program": "dft", "energy_above_hull_meV_per_atom": 61, "magnetic_order": "ferromagnetic", "kind_of_order_is_decided_in_this_method": false}, "notes_on_the_results": {"notes": ["By Löwdin's projections in the DFT code, Pt's d orbitals hold 9.10 electrons, and dxy + dx²−y² − (dxz + dyz)/2 − dz² is −0.08, with z along the axis of Vzz. These counts move charge from anions to cations, so they compare only between sites with like neighbours, and to about 0.03 electron. A positive imbalance makes Vzz more positive, but uneven p orbitals, which aren't counted, often outweigh it.", "The gradient at Pt is what is left of large parts that cancel.", "At Ba and Al, a coarser mesh of k-points may change the gradient by up to a quarter, or by 0.04 × 10²¹ V/m² where it is small.", "The remaining notes are on the crystal's structure and ground state.", "Another structure of this formula, one built by analogy with a form of Ca₂Pt₂Al, in space group C2/c, lies 29 meV per atom below the crystal.", "The magnetic order is undecided, since no order with opposed spins was tried. DFT often gives a metal weak moments that the real one lacks, so this one's may not be real."]}, "run_times": {"this_property": ["r²SCAN+rVV10 single point with electric field gradients (5 atoms, 2,700 k-points, spin-polarised): 2.5 min on 4 vCPUs (Intel Xeon).", "r²SCAN+rVV10 single point with electric field gradients on a coarser k-mesh as a check (5 atoms, 1,350 k-points, spin-polarised): 2.2 min on 4 vCPUs (Intel Xeon).", "r²SCAN+rVV10 single point (5 atoms, 722 k-points, spin-polarised): 33 s on 16 vCPUs (AMD EPYC).", "Together these used 28 vCPU-minutes."]}}